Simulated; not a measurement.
{"formula": "Sr2GeN2", "space_group": "Cmce", "property": "optical response and colour of a metal", "method": {"name": "r²SCAN", "program": "dft", "known_error": "In our tests on 21 metals, its reflectance near 633 nm missed the measured one by 4 percentage points in the median, but by 19 to 28 in copper, TiN and AuAl₂, and in an earlier test by 38 in VN."}, "notes": ["The spectrum is that of independent particles, without local fields or spin–orbit coupling. The free electrons' damping isn't calculated, but taken as 0.1 eV. The transitions between bands are smeared by 0.1 eV, and their lifetimes, which would smooth peaks and dips, are left out.", "A reflectance is a flat surface's at normal incidence, and the colour is that of its mirror reflection in daylight. They and ε are means over polarisations. The film is free-standing and has that mean ε, and the sunlight is AM1.5G. The sphere is far smaller than the wavelength, and a value for a range is a mean over photon energy. The dip is the lowest clear local minimum from 390 to 750 nm, and its place is only rough.", "The remaining notes are on the crystal's structure and ground state.", "A real form can lie above another if it is made at high pressure or temperature. DFT can also misrank two forms, as r²SCAN puts rutile above anatase, and hcp Co above bcc."], "caution": "Some of these results are doubtful; see the notes after them.", "structure": {"cell": {"a": 5.425, "b": 11.365, "c": 12.2}, "sites": [["Sr", "8f", 0, 0.0481, 0.1422], ["Sr", "8f", 0, 0.144, 0.5588], ["Ge", "8f", 0, 0.2398, 0.3203], ["N", "8f", 0, 0.0794, 0.3586], ["N", "8f", 0, 0.1604, 0.9401]], "relaxed_in": "r²SCAN", "starting_structure": "a calculated one from the Materials Project"}, "values": {"unscreened_plasma_energy_of_free_electrons_eV": null, "polarisation_of_plasmon_and_onset": "none, as they are those of the mean ε", "lowest_plasmon_eV": null, "interband_onset_eV": null, "reflectance_percent": {"450 nm": 25, "550 nm": 20, "633 nm": 19, "650 nm": 19}, "permittivity_at_633_nm": {"ε1": 6.7, "ε2": 1.9}, "dip_in_reflectance": {"wavelength_nm": 700, "reflectance_percent": 18}, "interband_ε2": {"0.5 eV": 17, "0.75 eV": 6.0, "1 eV": 2.0, "1.25 eV": 0.71, "1.5 eV": 0.85, "2 eV": 1.9, "3 eV": 4.5, "5 eV": 4.6}, "colour_CIELAB": {"L*": 52, "a*": 0, "b*": -8, "C*": 8}, "sunlight_absorbed_by_an_opaque_piece_percent": 73, "daylight_through_a_10_nm_film_percent": 74, "width_of_hyperbolic_range_eV": 0.56, "absorption_of_a_small_sphere_in_water_um2_per_um3": {"400 to 700 nm": 4.8, "700 to 1350 nm": 8.3}, "mean_interband_ε2_from_800_to_2500_nm": 4.1}, "ground_state": {"method": "r²SCAN", "program": "dft", "energy_above_hull_meV_per_atom": 7, "magnetic_order": "none"}, "notes_on_the_results": {"notes": ["In this method it is a semimetal, whose few free carriers depend on how the Fermi level is smeared. Their plasma energy comes out about 0.6 eV (0.9 along a, 0.2 along b and 0.6 along c), which is too rough to count as a value, and the plasmon gets none either.", "Up to 8 eV, the mean ε₂ of the transitions between bands has a local peak of 7.0 at 3.7 eV. It is already over 1 at 0.3 eV, the lowest energy that is looked at, so no onset is given. But it falls under 1 higher up. Counting only energies below 5 eV, it stays there longest from 1.15 eV, and that stretch ends at 1.55 eV.", "At 633 nm, by axis, ε is 2.3 + 0.68i along a, 8.8 + 2.4i along b and 9.2 + 2.5i along c. Depending on the polarisation, it reflects 5% along a, 26% along b and 26% along c, a contrast of 21 points.", "Between 0.5 and 5 eV, a small sphere of it in water absorbs with its most prominent peak at 1.24 eV, where its cross-section for each volume is 26 μm² per μm³ and ε is −3.2 + 1.7i for the polarisation that absorbs most. By 5 eV that cross-section has risen further, to 40. The sphere's plasmon needs ε₁ near −3.5 and a small ε₂.", "From 0.80 eV to 1.36 eV the crystal is hyperbolic: ε₁ is negative for one polarisation and positive for another, and in both larger in size than ε₂. The loss matters least at 1.16 eV, where ε is −4.9 + 2.4i along a, 7.5 + 0.21i along b and 7.7 + 0.38i along c. Its lower end is set by the negative ε₁, and just beyond it ε is −14 + 14i along a. Its upper end is set by the negative ε₁, and just beyond it ε is −1.1 + 1.2i along a.", "The remaining notes are on the crystal's structure and ground state.", "The crystal lies 7 meV per atom above another structure of this formula, a measured one (COD 1005028) in space group P4_2/mbc.", "The ground state's bands, in r²SCAN, touch or overlap only slightly, and that functional can close a real gap."]}, "run_times": {"this_property": ["r²SCAN single point with independent-particle optics (20 atoms, 180 k-points, 149 empty bands): 33 min on 16 vCPUs (AMD EPYC)."]}}